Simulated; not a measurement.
{"formula": "Mo5C2", "space_group": "C2/c", "property": "optical response and colour of a metal", "method": {"name": "r²SCAN", "program": "dft", "known_error": "In our tests on 21 metals, its reflectance near 633 nm missed the measured one by 4 percentage points in the median, but by 19 to 28 in copper, TiN and AuAl₂, and in an earlier test by 38 in VN."}, "notes": ["The spectrum is that of independent particles, without local fields or spin–orbit coupling. The free electrons' damping isn't calculated, but taken as 0.1 eV. The transitions between bands are smeared by 0.1 eV, and their lifetimes, which would smooth peaks and dips, are left out.", "A reflectance is a flat surface's at normal incidence, and the colour is that of its mirror reflection in daylight. They and ε are means over polarisations. The film is free-standing and has that mean ε, and the sunlight is AM1.5G. The sphere is far smaller than the wavelength, and a value for a range is a mean over photon energy.", "The lowest plasmon is taken as the first energy at which ε₁ rises through zero with an ε₂ under 2, or under 5 if that zero is sharp. The strongest peak of energy loss can lie far higher. Over 8 eV ε₁ often grazes zero, so the plasmon can be many eV wide, and another zero could have counted. Its energy hasn't been tested against measurement."], "values": {"unscreened_plasma_energy_of_free_electrons_eV": 3.66, "least_unscreened_plasma_energy_over_polarisations_eV": 3.25, "polarisation_of_plasmon_and_onset": "in the direction in which the crystal conducts best", "lowest_plasmon_eV": 23.69, "interband_onset_eV": null, "reflectance_percent": {"450 nm": 56, "550 nm": 56, "633 nm": 58, "650 nm": 58}, "permittivity_at_633_nm": {"ε1": 3.2, "ε2": 29}, "interband_ε2": {"0.5 eV": 108, "0.75 eV": 72, "1 eV": 51, "1.25 eV": 37, "1.5 eV": 31, "2 eV": 29, "3 eV": 24, "5 eV": 12}, "colour_CIELAB": {"L*": 80, "a*": 2, "b*": 0, "C*": 2}, "sunlight_absorbed_by_an_opaque_piece_percent": 38, "daylight_through_a_10_nm_film_percent": 16, "width_of_hyperbolic_range_eV": 0.0, "absorption_of_a_small_sphere_in_water_um2_per_um3": {"400 to 700 nm": 9.6, "700 to 1350 nm": 3.9}, "mean_interband_ε2_from_800_to_2500_nm": 56}, "structure": {"cell": {"a": 13.029, "b": 5.188, "c": 5.544, "beta": 104.67}, "sites": [["Mo", "4e", 0, 0.0795, 0.25], ["Mo", "8f", 0.097, 0.4077, 0.9325], ["Mo", "8f", 0.1978, 0.0915, 0.6526], ["C", "8f", 0.149, 0.2528, 0.2929]], "relaxed_in": "r²SCAN", "starting_structure": "a calculated one from the Alexandria database"}, "ground_state": {"method": "r²SCAN", "program": "dft", "energy_above_hull_meV_per_atom": 51, "magnetic_order": "none"}, "notes_on_the_results": {"notes": ["The DFT code found the electrons' ground state again for the spectrum, with its own PAW datasets, at the structure that an earlier build had relaxed. The spectrum's ε₁ includes, at each photon energy, the part from the empty bands above those that are summed, and from the atoms' cores where their datasets allow that.", "The free electrons' plasma energy is 3.66 eV (4.0 at 5° from c, 3.7 along b and 3.2 nearly perpendicular to the bc plane). The plasmon is given for light polarised in the direction in which the crystal conducts best. That polarisation's ε₁ first rises through zero at 1.73 eV, but with an ε₂ of 27 that is too damped to count as a plasmon. The lowest zero that is sharp, or has little loss, is the plasmon at 23.69 eV.", "For light polarised in the direction in which the crystal conducts best, the ε₂ of the transitions between bands is already over 1 at 0.3 eV, the lowest energy that is looked at, so no onset is given. A clear window, in which it stays under 1 just above the plasmon, is looked for only where the plasmon lies under 5 eV.", "At 633 nm, by axis, ε is −1.5 + 28i at 30° from a, 5.0 + 32i along b and 6.2 + 27i at 44° from c. Depending on the polarisation, the reflectance runs from 56 to 59%, a contrast of 3 points.", "The absorption of a small sphere of it in water has no strong, clear peak between 0.5 and 5 eV, but rises to 46 μm² per μm³ by 5 eV. The sphere's plasmon needs ε₁ near −3.5 and a small ε₂.", "From 1.16 eV to 2.19 eV, ε₁ is negative for one polarisation and positive for another, and that is the widest of several such stretches. But to count as hyperbolic it has to be larger in size than ε₂ in both, and no such range is 0.05 eV wide. Within that stretch it comes nearest at 1.55 eV, where ε is −6.6 + 32i at 35° from c and 6.5 + 32i along b."]}, "run_times": {"this_property": ["r²SCAN single point with independent-particle optics (14 atoms, 360 k-points, 112 empty bands, k·p interpolation between the k-points): 58 s on 16 vCPUs (Intel Xeon)."]}}